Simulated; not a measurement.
{"formula": "ZnIn8Bi2", "space_group": "Immm", "property": "electric field gradients and quadrupole couplings", "method": {"name": "r²SCAN", "program": "dft", "known_error": "In our tests on 74 crystals, 83 quadrupole couplings of various elements lay typically 10% from the measured ones, and within 25% four times in five, though small ones can be far off."}, "notes": ["The gradients are for atoms at rest. Vzz is the tensor's principal value of largest size. A coupling is the size of eQVzz/h, for the isotope's tabulated quadrupole moment Q (Stone, IAEA, INDC(NDS)-0833, 2021, and for Bi arXiv:2503.19488). A site's number counts its element's sites in the structure's order. The gradients are calculated with harder PAW data than usual, which can change the gradients at elements other than Bi by about a tenth.", "Spin–orbit coupling is left out, which can move the gradients at and beside In and Bi. In our tests it moved some heavy elements' by next to nothing, and Bi's in Bi₂Se₃ by over half."], "caution": "Some of these results are doubtful; see the notes after them.", "structure": {"cell": {"a": 4.418, "b": 8.311, "c": 16.443}, "sites": [["Zn", "2a", 0, 0, 0], ["In", "4h", 0, 0.1825, 0.5], ["In", "4j", 0.5, 0, 0.1147], ["In", "8l", 0, 0.2983, 0.1356], ["Bi", "4i", 0, 0, 0.258]], "relaxed_in": "r²SCAN", "starting_structure": "a calculated one from the Alexandria database"}, "values": {"sites": {"Zn": {"Vzz_1e21_V_per_m2": 3.12, "asymmetry": 0.72, "isotope": "67Zn", "quadrupole_coupling_size_MHz": 9.22, "highest_NQR_line_MHz": 2.55}, "In1": {"Vzz_1e21_V_per_m2": 2.47, "asymmetry": 0.46, "isotope": "115In", "quadrupole_coupling_size_MHz": 46.2, "highest_NQR_line_MHz": 7.56}, "In2": {"Vzz_1e21_V_per_m2": 4.48, "asymmetry": 0.93, "isotope": "115In", "quadrupole_coupling_size_MHz": 83.5, "highest_NQR_line_MHz": 12.9}, "In3": {"Vzz_1e21_V_per_m2": 2.28, "asymmetry": 0.07, "isotope": "115In", "quadrupole_coupling_size_MHz": 42.6, "highest_NQR_line_MHz": 7.09}, "Bi": {"Vzz_1e21_V_per_m2": 16.2, "asymmetry": 0.98, "isotope": "209Bi", "quadrupole_coupling_size_MHz": 165, "highest_NQR_line_MHz": 25.2}}}, "ground_state": {"method": "r²SCAN", "program": "dft", "energy_above_hull_meV_per_atom": 75, "magnetic_order": "none"}, "notes_on_the_results": {"notes": ["By Löwdin's projections, Bi's p orbital along the axis of Vzz holds 0.99 electrons, and the two across it 1.07 each on average. These counts move charge from anions to cations, so they compare only between sites with like neighbours, and to about 0.03 electron. In our tests an imbalance of under 0.2 electron followed the gradient poorly.", "At Zn, In1, In2 and In3, a coarser mesh of k-points may change the gradient by up to a quarter, or by 0.04 × 10²¹ V/m² where it is small.", "Where the asymmetry is near 1, Vzz's sign and axis say little.", "The remaining notes are on the crystal's structure and ground state.", "The crystal's relaxation moved far from the starting structure."]}, "run_times": {"this_property": ["r²SCAN single point with electric field gradients (11 atoms, 648 k-points, 800 eV cutoff): 60 s on 16 vCPUs (Intel Xeon).", "r²SCAN single point with electric field gradients (11 atoms, 288 k-points, 800 eV cutoff): 2.3 min on 4 vCPUs (Intel Xeon).", "r²SCAN single point (11 atoms, 288 k-points): 71 s on 4 vCPUs (Intel Xeon).", "Together these used 30 vCPU-minutes."]}}